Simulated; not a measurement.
{"formula": "Ta3Mo5", "space_group": "Immm", "property": "surface energy and work function", "of": {"face": "(0 0 1)", "terminations": ["TaMo, with TaMo at 2.30 Å and Mo at 4.48 Å beneath it as cut", "TaMo, with Mo at 2.19 Å beneath it as cut"]}, "method": {"name": "r²SCAN on a slab", "program": "dft", "known_error": "In our r²SCAN tests, work functions were 0.2 eV too low on average and up to 0.7 (37 faces of 16 crystals), and five elements' mean surface energies within 21% of measurement; compounds' are untested."}, "notes": ["The surface stress is rough: in our test on one face of a metal, it went from 0.8 to 1.9 N/m with the mesh and the thickness.", "The cut breaks 27.6 Ta–Mo (2.77 to 2.83 Å), 13.8 Mo–Mo (3.25 Å) and 13.8 Ta–Ta (3.20 Å) bonds per nm², for the two new faces together.", "The slab's two sides differ, so its energy and stress are their means, and any pair of numbers is in the order of the terminations.", "The slab is bare and stoichiometric. A learned potential (PET-OMat) chose its cut and starting positions, from which r²SCAN relaxed it, with its middle held. A reconstruction may have been missed, and no other thickness was tried.", "The values leave out spin–orbit coupling."], "structure": {"cell": {"a": 3.198, "b": 4.524, "c": 18.127}, "sites": [["Ta", "2a", 0, 0, 0], ["Ta", "4j", 0.5, 0, 0.3753], ["Mo", "2c", 0.5, 0.5, 0], ["Mo", "4i", 0, 0, 0.2474], ["Mo", "4j", 0.5, 0, 0.1287]], "relaxed_in": "r²SCAN", "starting_structure": "a calculated one from the Alexandria database", "slab": {"atoms": 16, "thickness_A": 18.1, "surface_cell": {"a": 3.2, "b": 4.52, "gamma": 90.0}}}, "values": {"mean_surface_energy_J_per_m2": 3.02, "work_function_eV": [4.7, 4.67], "mean_tensile_surface_stress_averaged_over_directions_N_per_m": 3.6, "outer_atoms_move_out_from_slab_middle_A": [{"Ta": -0.09, "Mo": -0.04}, {"Mo": -0.06, "Ta": -0.07}]}, "ground_state": {"method": "r²SCAN", "program": "dft", "energy_above_hull_meV_per_atom": 4, "magnetic_order": "none"}, "notes_on_the_results": {"notes": ["Another cut of this face gives 3.05 J/m², as the mean of its two sides."]}, "run_times": {"this_property": ["The learned potential PET-OMat, first guess at the structure, which DFT may not use (8 atoms): 8 s on 4 vCPUs (AMD EPYC).", "The learned potential PET-OMat, screening and relaxations of candidate slabs, 3 runs (at most 112 atoms): from 28 s (1 face) to 2.8 min (14 faces) on 16 vCPUs, summing to 3.8 min.", "r²SCAN relaxation in a fixed cell, 7 runs (cell with vacuum): from 25 s (16 atoms, 96 k-points, 5 steps) to 82 s (48 atoms, 24 k-points, 6 steps) on 16 vCPUs (AMD EPYC), summing to 6.4 min.", "r²SCAN single point, 12 runs: from 27 s (16 atoms, 204 k-points, cell with vacuum) to 99 s (8 atoms, 1,530 k-points) on 16 vCPUs, summing to 11 min.", "Together these used 5.7 vCPU-hours.", "These runs were for 7 cuts of its faces together."]}}